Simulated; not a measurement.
{"formula": "ScZr5N6", "space_group": "C2/m", "property": "plasma frequency and Fermi velocity", "method": {"name": "r²SCAN", "program": "The DFT code and BoltzTraP2 26.3.1", "known_error": "In our tests on 28 metals, its plasma frequencies missed the measured ones by 13% in the median and were mostly too high, most of all in the magnets Fe and FeSn, at 1.7 and 2.6 times the measured."}, "notes": ["The sums over the Fermi surface are at 300 K, without spin–orbit coupling. The plasma frequency is Drude's, unscreened. All electrons are taken to have one mean free path λ, which isn't calculated. Correlations that make electrons heavier are left out."], "caution": "Some of these results are doubtful; see the notes after them.", "structure": {"cell": {"a": 5.598, "b": 9.694, "c": 5.598, "beta": 109.49}, "sites": [["Sc", "2a", 0, 0, 0], ["Zr", "2d", 0, 0.5, 0.5], ["Zr", "4g", 0, 0.3335, 0], ["Zr", "4h", 0, 0.1645, 0.5], ["N", "4i", 0.2472, 0, 0.754], ["N", "8j", 0.2478, 0.1652, 0.2492]], "relaxed_in": "r²SCAN", "starting_structure": "a calculated one from the Alexandria database"}, "values": {"plasma_frequency_eV": 6.49, "rms_fermi_velocity_1e5_m_per_s": 8.2, "resistivity_times_mean_free_path_1e-16_ohm_m2": 10.1, "lowest_plasma_frequency_eV": 5.88, "highest_plasma_frequency_eV": 7.05, "resistivity_times_mean_free_path_along_best_axis_1e-16_ohm_m2": 8.73, "resistivity_times_mean_free_path_along_worst_axis_1e-16_ohm_m2": 11.9}, "ground_state": {"method": "r²SCAN", "program": "dft", "energy_above_hull_meV_per_atom": 7, "magnetic_order": "none"}, "notes_on_the_results": {"notes": ["The plasma frequency is 7.05 eV at 31° from the normal to the bc plane, 6.49 along b and 5.88 at 31° from c, with a root mean square of 6.49.", "The resistivity times λ is 8.73 × 10⁻¹⁶ Ω m² at 34° from the normal to the bc plane, 10.2 along b and 11.9 at 34° from c, with a harmonic mean of 10.1.", "A check of the slopes at some points suggests that the interpolation makes the plasma frequency about 3% too low."]}, "run_times": {"this_property": ["r²SCAN single point with band energies, 15 runs (12 atoms, 288 k-points): from 11 s (bands at 320 k-points) to 33 s (bands at 1,402 k-points) on 16 vCPUs, summing to 5.5 min.", "BoltzTraP2, band interpolation and Boltzmann transport, 4 runs (12 atoms, 6 bands): from 11 s (159 irreducible k-points) to 48 s (2,948 irreducible k-points) on 4 vCPUs (Intel Xeon), summing to 89 s.", "BoltzTraP2, band interpolation and Boltzmann transport (12 atoms, 6 bands, 8,412 irreducible k-points): 2.5 min on 32 vCPUs (AMD EPYC).", "Together these used 2.9 vCPU-hours."]}}